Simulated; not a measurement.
{"formula": "Gd3(SeO3)4F", "space_group": "P6_3mc", "property": "electronic permittivity and Born charges", "method": {"name": "HSE06 perturbation theory, with the ions held, on the structure from r²SCAN, in its magnetic order", "program": "dft", "known_error": "In our tests of HSE06 on 15 magnetic insulators, beside four in which it gave no value or didn't finish, the electronic permittivity was typically 6% from the measured one, and no crystal's mean error was much over 10%, except in two compounds of Eu, whose values were 20 and 51% too high."}, "notes": ["The indices and the reflectance, at normal incidence, hold well below the gap and above the vibrations, and the polarisability is by Clausius and Mossotti's relation. A single permittivity is a mean over directions, and the single index and the reflectance follow from the mean electronic permittivity. The principal indices are listed lowest first, and the birefringence is their spread.", "Tensors have x along a and y in the plane of a and b, and a Born tensor is that of the atom at its site's listed position, with a row for each direction of the field. An element's sites are numbered in the structure's order.", "The structure's stability wasn't tested in HSE06.", "The remaining notes are on the crystal's structure and ground state.", "The gap in r²SCAN is typically 20 to 30% too narrow, by our tests.", "r²SCAN can choose the wrong magnetic order, or give one to a crystal that really has none."], "caution": "The crystal's structure or ground state is in some doubt; see the notes after the results.", "structure": {"cell": {"a": 10.463, "c": 6.916}, "sites": [["Gd", "6c", 0.4624, 0.5376, 0], ["Se", "2b", "1/3", "2/3", 0.4334], ["Se", "6c", 0.1556, 0.8444, 0.769], ["O", "6c", 0.1831, 0.8169, 0.004], ["O", "6c", 0.4177, 0.5823, 0.3224], ["O", "12d", 0.0821, 0.4156, 0.697], ["F", "2b", "1/3", "2/3", 0.9517]], "relaxed_in": "r²SCAN", "starting_structure": "a calculated one from the Materials Project"}, "values": {"electronic_permittivity": 2.94, "refractive_index": 1.72, "principal_refractive_indices": [1.705, 1.721, 1.721], "birefringence": 0.017, "reflectance_below_the_gap": 0.069, "electronic_polarisability_Å3_per_formula_unit": 30.8, "electronic_permittivity_tensor": [[2.96, 0, 0], [0, 2.96, 0], [0, 0, 2.91]], "born_charges_e": [{"site": "Gd", "mean": 3.98, "tensor": [[4.21, -0.48, 0.34], [-0.48, 3.65, -0.2], [0.4, -0.23, 4.07]]}, {"site": "Se1", "mean": 2.89, "tensor": [[3.32, 0, 0], [0, 3.32, 0], [0, 0, 2.05]]}, {"site": "Se2", "mean": 2.37, "tensor": [[1.93, 0.82, -0.06], [0.82, 2.88, 0.04], [-0.16, 0.09, 2.31]]}, {"site": "O1", "mean": -1.46, "tensor": [[-1.15, -0.24, 0], [-0.24, -1.43, 0], [-0.54, 0.31, -1.78]]}, {"site": "O2", "mean": -1.88, "tensor": [[-2.45, 0.97, 0.92], [0.97, -1.33, -0.53], [0.16, -0.09, -1.85]]}, {"site": "O3", "mean": -1.77, "tensor": [[-2.59, 1.05, -0.53], [0.31, -1.14, -0.01], [-0.58, 0.2, -1.59]]}, {"site": "F", "mean": -1.3, "tensor": [[-1.57, 0, 0], [0, -1.57, 0], [0, 0, -0.75]]}]}, "ground_state": {"method": "r²SCAN", "program": "dft", "energy_above_hull_meV_per_atom": 0, "magnetic_order": "ferromagnetic", "kind_of_order_is_decided_in_this_method": false}, "notes_on_the_results": {"notes": ["The remaining notes are on the crystal's structure and ground state.", "The magnetic order is undecided, since the lowest states are too close to rank with confidence."]}, "run_times": {"this_property": ["HSE06 single point (40 atoms, 12 k-points, spin-polarised): 2.3 min on 16 vCPUs (AMD EPYC).", "HSE06 DFPT permittivity and Born charges with their ground state (40 atoms, 12 k-points, further k-points of its own for the field's response, spin-polarised): 14 min on 32 vCPUs (AMD EPYC).", "Together these used 8.0 vCPU-hours."]}}